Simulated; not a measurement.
{"formula": "SmCH", "space_group": "C2/m", "property": "electric field gradients and quadrupole couplings", "method": {"name": "r²SCAN", "program": "our DFT code", "known_error": "In our tests on 74 crystals, 83 quadrupole couplings of various elements lay typically 10% from the measured ones, and within 25% four times in five, though small ones can be far off."}, "notes": ["The gradients are for atoms at rest. Vzz is the tensor's principal value of largest size. A coupling is the size of eQVzz/h, for the isotope's tabulated quadrupole moment Q (Stone, IAEA, INDC(NDS)-0833, 2021).", "In our tests on five metals of lanthanides with 4f in the core, each relaxed in both codes, our DFT code's and VASP's gradients at atoms other than the lanthanide and Pt differed by up to a quarter, and small ones and their asymmetries by more.", "Our tests had no ²H. Where water or a CH₃, NH₃ or NH₄ group turns, a measured coupling is an average, and can be far smaller.", "Any hyperfine field from the 4f moments of Sm is left out.", "The remaining notes are on the crystal's structure and ground state.", "Sm is calculated as trivalent, with its 4f electrons held in the core, so their moment and levels are left out. Its PAW file is pslibrary's, regenerated with an added f projector that was set by agreement with VASP."], "caution": "Some of these results are doubtful; see the notes after them.", "values": {"sites": {"Sm": {"Vzz_1e21_V_per_m2": null}, "C": {"Vzz_1e21_V_per_m2": -5.37, "asymmetry": 0.03}, "H": {"Vzz_1e21_V_per_m2": -0.19, "asymmetry": 0.53, "Vzz_axis": "at 74° to its shortest bond (to Sm)", "isotope": "2H", "quadrupole_coupling_size_MHz": 0.013, "highest_NQR_line_MHz": 0.012}}}, "structure": {"cell": {"a": 7.001, "b": 3.813, "c": 6.383, "beta": 95.9}, "sites": [["Sm", "4i", 0.15, 0, 0.2491], ["C", "4i", 0.4295, 0, 0.0591], ["H", "4i", 0.1874, 0, 0.6103]], "relaxed_in": "r²SCAN", "starting_structure": "a calculated one from the Alexandria database"}, "ground_state": {"method": "r²SCAN", "program": "our DFT code", "energy_above_hull_meV_per_atom": 0, "magnetic_order_without_4f_moments": "none"}, "notes_on_the_results": {"notes": ["In 10²¹ V/m², Vzz comes out as −6.61 (asymmetry 0.13) at Sm. That isn't given as a value, since the 4f electrons are frozen as a round shell, which leaves out their own gradient.", "At C, a coarser mesh of k-points may change the gradient by up to a quarter, or by 0.04 × 10²¹ V/m² where it is small."]}, "run_times": {"this_property": ["Our DFT code, r²SCAN single point with electric field gradients, 2 runs (6 atoms): 11 s (2,430 k-points) and 21 s (4,732 k-points) on 16 vCPUs (Intel Xeon)."]}}